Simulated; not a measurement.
{"material": "amorphous SiO₂/largely crystalline HfO₂ with an oxide layer of Ac, at 10.9×10¹⁴ cations/cm²", "family": "thinner and thicker dipole layers between amorphous silica and largely crystalline hafnia", "design": {"dopant": "Ac", "codopant": null, "share": 50, "cations": 12}, "added_cations_1e14_per_cm2": {"Ac": 10.88}, "method": "Learned potentials made this structure. NEP89 quenched the two films, and PET-MAD relaxed them, and then, with every mass set to 25 u, melted the middle of the stack at 5000 K, held it at 3200 K for 4.5 ps, cooled it to 1400 K in 9 ps and then to 100 K, and relaxed it. r²SCAN at 500 eV (PAW, Γ point, dipole correction) then relaxed it for up to 12 steps, towards 0.12 eV/Å. Atoms tagged 0 stayed where the potentials put them, and those tagged 2 moved as one body. The undoped stacks' and crystalline oxides' values were calculated beforehand in the DFT code, with the same PAW files. A threshold shift is the vacuum step of a blank, which is the same stack with a layer of HfO₂, less this stack's. The blank's layer has as many cations as this one. What HSE06 adds to the blank is taken from a blank with eight. No cell was tested for whether bonds still join the silica to the hafnia.", "check_against_measurements": "At this dose the method failed its check. With La, Al and Y, mean shifts from the blank were 0.37 V off, where predicting no shift gives 0.29, though the three came out in the measured order. From the stack with no layer, which wasn't the check's zero, they were 0.20 V off. The measured values were interpolated or scaled from other doses, and the other elements and quantities are unchecked at this one. No measured shift was compared for Ac.", "limits": "There is no silicon channel, gate metal or fixed charge, and the layer was put at the interface by hand. The potentials have no explicit long-range electrostatics. PET-MAD's energies favour large dipoles more than r²SCAN's do, so it probably exaggerates differences between layers. The slab's free faces can set its gap. The melt's height is fixed by an assumed volume for each oxide, which the added thickness mostly repeats.", "note": "This is one small glass. Its step scatters from glass to glass by 0.6 to 1.2 V, depending on the layer, so only the mean of many is a prediction. A state's shares are as the DFT code divides it among the atoms, and another division would give other shares.", "zero_of_the_shifts": "The blank only adds HfO₂ to HfO₂, which should shift nothing, yet its vacuum step lies 0.41 ± 0.05 V from that of the stack with no layer, for an unknown cause. So the zero of these shifts is unsure by about that much, and those from the blank were mostly more negative than the measured ones.", "threshold_shift_of_all_cells_V": {"mean": -0.761, "standard_error": 0.081, "cells": 127, "mean_from_the_stack_with_no_layer": -0.349}, "r2SCAN": {"vacuum_step_hafnia_less_silica_eV": 0.597, "slab_gap_eV": 3.023, "highest_filled_state_shares": {"O": 0.94, "Si": 0.0, "Hf": 0.04, "Ac": 0.02}, "lowest_empty_state_shares": {"O": 0.67, "Si": 0.17, "Hf": 0.0, "Ac": 0.16}, "threshold_shift_V": -2.067, "largest_force_left_eV_per_angstrom": 0.119, "dopants": {"Ac": {"effective_coordination_number": 5.45, "oxygen_bond_angstrom": 2.508, "share_of_its_oxygens_on_Si": 0.4, "share_of_its_oxygens_on_Hf": 0.6}}, "Si_O_Si_bridges": 40, "oxygens_on_one_Si": 16, "O_O_bonds": 0}, "structure_from_the_learned_potentials": {"cell_angstrom": [10.5, 10.5, 31.0], "elements": "O O O O O Si Si O Si Si Si O Si Si O O O Si O Si Si O O Si Si Si O O O O O Si O O O O O O O O Si O O O Si O O O O O O O O Si O O O Si Si O Si Si Si O Si O Si O O O O O Hf O O O Hf O Hf O O O O O O O Hf O O O Hf Hf O O O O Hf O O O O O O Hf Hf O Hf O Hf O O Hf O O Hf Hf O O Hf O Hf O Hf O Hf O Hf O O Hf O Hf O O Hf O O O O O O O Hf Hf Ac Ac Ac O O Ac O O Ac Ac Ac O O O O Ac O O Ac Ac O O O O O O Ac O Ac O", "tags": "101011000000111100101101001100010011001110100001010111001011010010110110211222221212112212212221212111111112222111222112211211122212121221211211111111111111111111111111111111", "positions_angstrom": [[0.631, 6.734, 11.102], [6.463, 9.793, 5.115], [9.647, 5.459, 12.79], [7.145, 3.904, 5.496], [10.083, 1.199, 12.196], [9.233, 0.915, 8.868], [5.062, 9.721, 5.953], [4.737, 3.018, 6.039], [2.286, 0.317, 6.032], [1.471, 7.931, 7.301], [6.609, 5.971, 8.388], [3.157, 4.156, 7.769], [1.832, 7.348, 10.187], [9.66, 6.025, 11.323], [9.907, 9.114, 12.466], [4.698, 5.62, 14.754], [5.326, 6.929, 8.013], [5.747, 4.28, 6.23], [1.591, 2.79, 12.525], [3.699, 2.698, 7.228], [9.351, 10.349, 11.674], [2.425, 3.479, 10.22], [3.79, 0.089, 5.396], [2.904, 3.325, 11.775], [8.681, 3.822, 6.063], [6.807, 9.943, 8.382], [9.601, 10.315, 10.018], [5.25, 2.944, 15.607], [4.597, 8.189, 5.843], [6.177, 4.528, 7.781], [0.676, 4.201, 8.407], [0.785, 1.559, 13.244], [8.748, 3.639, 7.683], [8.982, 10.395, 5.176], [2.515, 5.978, 9.585], [6.619, 6.134, 10.003], [1.889, 9.407, 6.744], [8.011, 6.479, 7.667], [9.578, 2.327, 9.614], [7.559, 0.837, 8.802], [2.176, 4.517, 8.988], [4.516, 2.015, 8.447], [8.657, 7.262, 10.921], [9.978, 0.842, 7.392], [9.97, 1.032, 5.776], [5.452, 10.163, 7.492], [8.366, 7.775, 5.353], [2.152, 6.159, 14.012], [2.732, 6.909, 7.049], [1.101, 8.314, 18.118], [0.962, 0.732, 5.168], [4.054, 2.188, 11.687], [1.827, 0.338, 13.511], [1.417, 7.485, 16.733], [9.45, 2.54, 5.416], [2.49, 1.681, 6.906], [2.697, 3.817, 14.966], [7.912, 9.303, 5.694], [3.309, 5.048, 14.108], [6.8, 8.819, 9.558], [9.066, 6.73, 6.407], [7.13, 7.593, 10.602], [4.341, 6.862, 6.704], [4.889, 5.607, 5.799], [6.261, 9.772, 12.23], [9.337, 5.275, 5.726], [9.715, 3.821, 8.974], [7.723, 0.086, 11.999], [0.046, 7.358, 6.738], [1.286, 8.164, 8.889], [9.321, 4.851, 10.162], [7.828, 9.237, 7.327], [9.63, 9.431, 24.345], [8.985, 5.974, 17.85], [4.124, 7.788, 19.752], [0.242, 0.681, 24.066], [6.961, 7.68, 25.436], [5.81, 2.431, 25.876], [4.37, 2.429, 24.356], [3.002, 9.422, 25.818], [7.418, 6.18, 20.881], [0.557, 5.931, 25.881], [8.696, 9.524, 16.926], [5.81, 5.934, 25.876], [9.075, 3.901, 19.825], [6.391, 3.806, 20.979], [6.962, 4.181, 25.441], [3.0, 5.926, 25.829], [1.964, 9.18, 20.868], [0.243, 4.179, 24.069], [9.627, 2.431, 24.348], [3.321, 7.686, 21.56], [2.964, 0.679, 23.87], [5.49, 4.179, 24.06], [3.001, 2.421, 25.834], [9.674, 7.921, 20.112], [9.628, 5.931, 24.344], [3.818, 2.459, 22.119], [0.558, 2.428, 25.885], [9.141, 2.451, 22.05], [1.852, 5.966, 17.17], [0.884, 0.941, 21.509], [6.38, 1.016, 20.706], [5.058, 2.434, 20.33], [8.426, 7.519, 16.733], [8.395, 4.01, 15.641], [0.101, 9.686, 20.346], [5.491, 7.677, 24.05], [4.373, 5.927, 24.355], [2.967, 7.667, 23.87], [8.249, 2.435, 25.813], [8.471, 7.639, 21.723], [3.576, 0.923, 20.034], [4.279, 5.928, 22.174], [1.71, 7.676, 25.455], [1.708, 4.176, 25.461], [8.218, 4.181, 23.856], [9.491, 5.843, 22.236], [6.488, 4.445, 15.177], [8.217, 0.685, 23.856], [6.958, 0.682, 25.439], [1.92, 6.21, 21.243], [10.376, 2.239, 20.339], [8.249, 9.432, 25.806], [2.875, 4.439, 21.666], [3.869, 4.219, 19.882], [2.815, 0.502, 21.794], [2.965, 4.169, 23.877], [0.559, 9.429, 25.883], [4.374, 9.427, 24.347], [10.473, 3.493, 17.391], [1.71, 0.677, 25.457], [1.259, 3.632, 20.646], [0.246, 7.682, 24.061], [8.161, 4.317, 21.657], [5.81, 9.431, 25.869], [8.25, 5.935, 25.808], [9.567, 9.473, 22.209], [8.22, 7.679, 23.854], [4.091, 9.47, 22.276], [0.684, 0.681, 18.969], [5.488, 0.681, 24.054], [7.844, 0.325, 21.799], [8.436, 3.873, 17.681], [5.283, 7.983, 15.512], [3.473, 3.47, 17.366], [4.058, 1.11, 14.823], [2.576, 8.362, 15.938], [0.047, 7.389, 15.781], [5.726, 6.055, 19.355], [7.088, 9.044, 21.432], [6.401, 8.156, 11.937], [10.337, 1.006, 16.729], [3.461, 0.505, 9.962], [6.87, 0.078, 18.274], [2.63, 8.412, 11.082], [5.622, 9.876, 13.701], [5.222, 2.163, 18.39], [7.334, 6.714, 15.272], [6.519, 2.674, 11.373], [6.465, 4.697, 17.35], [4.949, 10.105, 16.611], [0.149, 4.679, 14.98], [3.071, 9.89, 18.282], [2.58, 1.322, 16.722], [8.258, 1.88, 17.649], [8.96, 0.5, 20.137], [6.583, 7.883, 17.622], [5.394, 0.089, 11.123], [3.558, 4.587, 12.522], [1.342, 8.305, 13.408], [0.154, 2.154, 14.584], [0.416, 5.861, 19.376], [6.636, 3.664, 13.249]]}, "structure_after_r2SCAN": {"cell_angstrom": [10.5, 10.5, 31.0], "elements": "O O O O O Si Si O Si Si Si O Si Si O O O Si O Si Si O O Si Si Si O O O O O Si O O O O O O O O Si O O O Si O O O O O O O O Si O O O Si Si O Si Si Si O Si O Si O O O O O Hf O O O Hf O Hf O O O O O O O Hf O O O Hf Hf O O O O Hf O O O O O O Hf Hf O Hf O Hf O O Hf O O Hf Hf O O Hf O Hf O Hf O Hf O Hf O O Hf O Hf O O Hf O O O O O O O Hf Hf Ac Ac Ac O O Ac O O Ac Ac Ac O O O O Ac O O Ac Ac O O O O O O Ac O Ac O", "tags": "101011000000111100101101001100010011001110100001010111001011010010110110211222221212112212212221212111111112222111222112211211122212121221211211111111111111111111111111111111", "positions_angstrom": [[0.622, 6.77, 11.044], [6.463, 9.793, 5.115], [9.608, 5.53, 12.744], [7.145, 3.904, 5.496], [9.958, 1.306, 12.057], [9.219, 0.916, 8.86], [5.062, 9.721, 5.953], [4.737, 3.018, 6.039], [2.286, 0.317, 6.032], [1.471, 7.931, 7.301], [6.609, 5.971, 8.388], [3.157, 4.156, 7.769], [1.853, 7.345, 10.176], [9.658, 6.064, 11.282], [9.746, 9.183, 12.458], [4.672, 5.704, 14.533], [5.326, 6.929, 8.013], [5.747, 4.28, 6.23], [1.474, 2.931, 12.337], [3.699, 2.698, 7.228], [9.271, 10.41, 11.621], [2.492, 3.406, 10.12], [3.79, 0.089, 5.396], [2.894, 3.309, 11.705], [8.681, 3.822, 6.063], [6.807, 9.943, 8.382], [9.61, 10.304, 9.966], [5.206, 3.06, 15.385], [4.597, 8.189, 5.843], [6.177, 4.528, 7.781], [0.676, 4.201, 8.407], [0.72, 1.654, 13.046], [8.748, 3.639, 7.683], [8.982, 10.395, 5.176], [2.518, 5.969, 9.57], [6.611, 6.113, 9.994], [1.889, 9.407, 6.744], [8.011, 6.479, 7.667], [9.588, 2.328, 9.578], [7.56, 0.848, 8.758], [2.181, 4.51, 8.983], [4.516, 2.015, 8.447], [8.678, 7.285, 10.807], [9.978, 0.842, 7.392], [9.97, 1.032, 5.776], [5.452, 10.163, 7.492], [8.366, 7.775, 5.353], [2.14, 6.201, 13.713], [2.732, 6.909, 7.049], [1.066, 8.359, 17.873], [0.962, 0.732, 5.168], [3.975, 2.095, 11.71], [1.792, 0.428, 13.124], [1.395, 7.53, 16.506], [9.45, 2.54, 5.416], [2.49, 1.681, 6.906], [2.684, 3.869, 14.715], [7.912, 9.303, 5.694], [3.303, 5.114, 13.886], [6.841, 8.761, 9.48], [9.066, 6.73, 6.407], [7.142, 7.582, 10.568], [4.341, 6.862, 6.704], [4.889, 5.607, 5.799], [6.202, 9.819, 12.013], [9.337, 5.275, 5.726], [9.72, 3.828, 8.978], [7.631, 0.176, 11.806], [0.046, 7.358, 6.738], [1.297, 8.168, 8.871], [9.312, 4.876, 10.123], [7.828, 9.237, 7.327], [9.573, 9.538, 24.067], [9.012, 6.006, 17.513], [4.057, 7.9, 19.495], [0.186, 0.789, 23.788], [6.904, 7.788, 25.158], [5.753, 2.538, 25.597], [4.313, 2.536, 24.078], [2.945, 9.53, 25.54], [7.359, 6.268, 20.659], [0.501, 6.039, 25.603], [8.642, 9.565, 16.605], [5.753, 6.042, 25.597], [9.036, 4.002, 19.586], [6.368, 3.898, 20.663], [6.905, 4.289, 25.163], [2.944, 6.033, 25.551], [1.911, 9.278, 20.656], [0.186, 4.287, 23.791], [9.57, 2.539, 24.07], [3.272, 7.794, 21.29], [2.908, 0.787, 23.592], [5.433, 4.286, 23.782], [2.944, 2.529, 25.556], [9.615, 8.017, 19.835], [9.572, 6.039, 24.066], [3.8, 2.561, 21.882], [0.501, 2.536, 25.607], [9.1, 2.546, 21.788], [1.77, 5.988, 16.906], [0.821, 1.047, 21.253], [6.332, 1.117, 20.475], [5.014, 2.514, 20.064], [8.374, 7.567, 16.471], [8.361, 3.99, 15.436], [0.062, 9.777, 20.096], [5.434, 7.785, 23.772], [4.316, 6.035, 24.077], [2.911, 7.774, 23.592], [8.192, 2.542, 25.535], [8.421, 7.739, 21.438], [3.482, 1.057, 19.789], [4.246, 6.036, 21.906], [1.653, 7.784, 25.177], [1.651, 4.284, 25.183], [8.161, 4.288, 23.578], [9.452, 5.95, 21.969], [6.478, 4.526, 14.976], [8.161, 0.793, 23.578], [6.902, 0.789, 25.161], [1.881, 6.304, 21.014], [10.349, 2.328, 20.04], [8.192, 9.539, 25.528], [2.838, 4.543, 21.389], [3.824, 4.305, 19.618], [2.748, 0.603, 21.525], [2.908, 4.276, 23.599], [0.502, 9.536, 25.604], [4.318, 9.535, 24.069], [10.454, 3.513, 17.264], [1.653, 0.784, 25.179], [1.228, 3.719, 20.393], [0.189, 7.789, 23.783], [8.109, 4.416, 21.382], [5.753, 9.538, 25.591], [8.193, 6.042, 25.53], [9.531, 9.562, 21.954], [8.163, 7.786, 23.576], [4.05, 9.577, 22.014], [0.66, 0.739, 18.737], [5.431, 0.788, 23.776], [7.819, 0.441, 21.517], [8.372, 3.911, 17.466], [5.266, 8.082, 15.204], [3.379, 3.533, 17.163], [4.004, 1.218, 14.618], [2.569, 8.368, 15.693], [0.058, 7.48, 15.504], [5.677, 6.137, 19.099], [7.066, 9.16, 21.137], [6.404, 8.184, 11.868], [10.256, 1.038, 16.513], [3.292, 0.438, 9.999], [6.797, 0.106, 18.032], [2.681, 8.437, 10.996], [5.518, 10.02, 13.431], [5.156, 2.18, 18.148], [7.308, 6.742, 15.009], [6.457, 2.685, 11.214], [6.453, 4.745, 17.137], [4.918, 10.156, 16.356], [0.153, 4.734, 14.909], [3.028, 9.977, 18.031], [2.476, 1.364, 16.474], [8.196, 1.938, 17.466], [8.93, 0.595, 19.873], [6.582, 7.911, 17.381], [5.374, 0.015, 10.791], [3.616, 4.598, 12.313], [1.262, 8.373, 13.362], [0.137, 2.203, 14.412], [0.35, 5.915, 19.153], [6.616, 3.729, 13.043]]}, "run_times": ["melt and quench of 2 cells with the learned potential PET-MAD, 64 runs (174 atoms): 2,699 to 5,147 s each on 4 vCPUs (AMD EPYC, Intel Xeon).", "r²SCAN relaxation, 128 runs (174 atoms): 419 to 4,135 s each on 16 vCPUs (AMD EPYC, Intel Xeon).", "a step, with no result as it stopped with an error, 8 runs: 7 to 9 s each on 16 vCPUs (AMD EPYC, Intel Xeon)."]}